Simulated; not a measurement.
{"material": "amorphous SiO₂/largely crystalline HfO₂ with an oxide layer of 50% Gd and 50% Nb", "family": "dipole layers between amorphous silica and largely crystalline hafnia", "design": {"dopant": "Nb", "codopant": "Gd", "share": 50}, "added_cations_1e14_per_cm2": {"Gd": 3.63, "Nb": 3.63}, "method": "Learned potentials made this structure. NEP89 quenched the two films, and PET-MAD relaxed them, and then, with every mass set to 25 u, melted the middle of the stack at 5000 K, held it at 3200 K for 4.5 ps, cooled it to 1400 K in 9 ps and then to 100 K, and relaxed it. r²SCAN in VASP at 420 eV (PAW, Γ point, dipole correction) then relaxed it for up to 12 steps, towards 0.12 eV/Å. Atoms tagged 0 stayed where the potentials put them, and those tagged 2 moved as one body. A threshold shift is the vacuum step of a blank, which is the same stack with a layer of HfO₂, less this stack's. The learned potential is poor for open 4f shells, so it melted Y in place of Gd, and only the DFT relaxation tells the two apart. There Gd is trivalent, with its 4f electrons held in the core, so their levels are left out of the gap. Our DFT code has no PAW file of Eu, Gd or Yb with 4f in the core, so VASP calculated these cells. The undoped ones are our DFT code's.", "check_against_measurements": "This method missed its check: for six elements, differences between mean shifts were 0.32 V off, where 0.25 was allowed and predicting no change gives 0.44. That supports a large change's direction, and not its size. The other quantities are unchecked. Measured with Gd alone, in other stacks: about −0.35 V from a cap of unknown dose, though +0.11 V without the gate's silicon overlayer (Caraveo-Frescas et al., Applied Physics Letters, 2012). No measured shift was compared for Nb.", "limits": "There is no silicon channel, gate metal or fixed charge, and the layer was put at the interface by hand. The potentials have no explicit long-range electrostatics. PET-MAD's energies favour large dipoles more than r²SCAN's do, so it probably exaggerates differences between layers. The slab's free faces can set its gap. The melt's height is fixed by an assumed volume for each oxide, which the added thickness mostly repeats.", "note": "This is one small glass. Its step scatters from glass to glass by 0.6 to 1.2 V, depending on the layer, so only the mean of many is a prediction. A state's shares are of its weight inside VASP's PAW spheres, and another division would give other shares.", "zero_of_the_shifts": "The blank only adds HfO₂ to HfO₂, which should shift nothing, yet its vacuum step lies 0.26 ± 0.05 V from that of the stack with no layer, for an unknown cause. So the zero of these shifts is unsure by about that much, and those from the blank were mostly more negative than the measured ones. This layer's mean shift is negative from the blank and positive from the stack with no layer, so the calculation doesn't show which way it moves a threshold.", "threshold_shift_of_all_cells_V": {"mean": -0.213, "standard_error": 0.074, "cells": 127, "mean_from_the_stack_with_no_layer": 0.05}, "r2SCAN": {"vacuum_step_hafnia_less_silica_eV": -0.672, "slab_gap_eV": 3.145, "highest_filled_state_shares": {"O": 0.91, "Si": 0.0, "Hf": 0.08, "Nb": 0.0, "Gd": 0.0}, "lowest_empty_state_shares": {"O": 0.14, "Si": 0.01, "Hf": 0.05, "Nb": 0.78, "Gd": 0.02}, "threshold_shift_V": -0.382, "largest_force_left_eV_per_angstrom": 0.108, "dopants": {"Gd": {"effective_coordination_number": 5.62, "oxygen_bond_angstrom": 2.315, "share_of_its_oxygens_on_Si": 0.4, "share_of_its_oxygens_on_Hf": 0.6}, "Nb": {"effective_coordination_number": 4.93, "oxygen_bond_angstrom": 1.956, "share_of_its_oxygens_on_Si": 0.16, "share_of_its_oxygens_on_Hf": 0.74}}, "Si_O_Si_bridges": 41, "oxygens_on_one_Si": 14, "O_O_bonds": 0}, "structure_from_the_learned_potentials": {"cell_angstrom": [10.5, 10.5, 30.0], "elements": "O Si O O O Si Si Si Si O O Si O O Si O O Si O O O Si O O O O O Si Si Si O O O O O Si O Si O Si O O O Si Si O O O Si Si O O Si O Si O O O O O O Si O O Si O O O O O O Si Hf O O Hf O Hf O Hf O O Hf O Hf O O O O O Hf Hf Hf O O Hf O O O Hf O Hf O Hf O O O O Hf Hf Hf Hf O Hf O O O Hf O O O O O Hf O Hf O O O O Hf O O O O Hf O O O O O Hf O O O O Nb O O O O O O Gd Gd O Nb O O O Nb O Nb O Gd O Gd O", "tags": "000101101000011110101101111000110100010111000001100111101000011001010111222211211122221111112221221122221111221112222112212122111112211121222211111111111111111111111111", "positions_angstrom": [[9.705, 2.914, 5.55], [5.353, 4.503, 6.961], [2.316, 9.972, 6.075], [9.902, 1.283, 20.35], [0.91, 6.389, 7.891], [6.035, 4.673, 12.135], [4.879, 9.954, 12.024], [0.956, 6.766, 6.292], [1.261, 6.914, 13.88], [6.154, 0.969, 8.157], [7.594, 1.298, 5.988], [10.492, 2.656, 8.701], [0.578, 3.699, 7.605], [9.61, 8.554, 9.756], [8.52, 4.489, 10.203], [1.503, 7.522, 10.014], [1.188, 9.876, 10.836], [9.18, 1.547, 6.327], [5.299, 10.322, 10.478], [6.654, 5.392, 6.582], [9.935, 0.64, 14.762], [1.99, 9.42, 12.261], [1.204, 1.643, 9.079], [1.977, 0.339, 13.026], [10.339, 7.036, 14.777], [3.523, 9.043, 11.924], [7.09, 10.404, 16.042], [7.882, 5.614, 7.587], [3.874, 9.891, 6.612], [2.011, 6.292, 9.077], [7.62, 1.537, 13.957], [7.489, 4.225, 11.434], [5.508, 2.968, 6.444], [1.122, 4.726, 15.661], [10.183, 0.298, 5.977], [0.75, 9.684, 6.54], [4.953, 0.424, 5.909], [8.516, 7.384, 9.74], [9.308, 1.839, 7.926], [4.134, 3.873, 9.705], [8.199, 7.704, 13.213], [4.822, 4.288, 11.115], [0.666, 5.363, 5.468], [6.073, 1.426, 6.591], [3.725, 6.947, 6.774], [9.153, 5.271, 6.743], [5.13, 4.514, 8.582], [2.62, 4.78, 9.634], [6.877, 1.389, 15.428], [10.303, 4.247, 6.284], [4.221, 5.457, 6.317], [9.774, 3.406, 10.021], [0.674, 8.896, 9.592], [7.32, 7.867, 10.694], [9.22, 1.862, 14.015], [3.804, 10.355, 8.176], [10.143, 2.298, 12.705], [2.442, 7.147, 5.838], [4.506, 8.368, 6.537], [0.769, 9.697, 8.174], [0.193, 8.203, 6.075], [8.704, 7.066, 14.604], [6.013, 8.986, 12.642], [7.91, 7.113, 8.238], [4.909, 0.551, 9.126], [1.992, 7.314, 17.845], [7.689, 4.542, 8.808], [4.162, 2.183, 9.581], [3.37, 6.848, 8.37], [1.066, 5.545, 13.049], [6.045, 6.326, 12.38], [6.893, 7.701, 12.239], [0.872, 6.51, 24.093], [0.863, 2.507, 22.525], [0.871, 5.033, 22.709], [4.369, 1.256, 24.105], [10.13, 6.531, 19.821], [3.448, 1.714, 14.208], [2.621, 5.359, 24.525], [0.863, 8.066, 20.357], [4.431, 7.574, 19.012], [4.072, 0.9, 19.688], [6.119, 3.919, 22.999], [6.121, 0.107, 24.532], [0.868, 1.252, 24.105], [7.867, 10.286, 22.711], [3.646, 5.321, 17.071], [2.646, 9.088, 20.775], [1.621, 4.565, 18.452], [5.076, 2.811, 18.324], [0.853, 0.554, 16.135], [4.449, 9.408, 19.949], [7.87, 6.508, 24.096], [4.366, 7.756, 22.518], [0.869, 10.288, 22.704], [4.287, 1.212, 17.44], [2.618, 2.549, 24.479], [7.865, 2.509, 22.519], [7.601, 2.501, 16.349], [7.818, 7.752, 20.348], [6.122, 7.799, 24.473], [7.869, 1.257, 24.103], [4.37, 10.284, 22.716], [2.619, 3.917, 23.003], [0.278, 9.105, 18.753], [4.653, 0.764, 12.908], [2.651, 6.987, 14.717], [1.008, 9.1, 16.116], [6.119, 9.17, 23.001], [9.618, 9.173, 22.989], [6.68, 8.745, 16.902], [0.86, 3.746, 13.851], [9.515, 9.002, 20.875], [4.37, 6.503, 24.1], [2.613, 7.802, 24.47], [9.612, 2.553, 24.481], [7.865, 7.758, 22.51], [0.784, 4.765, 20.247], [6.197, 3.375, 20.766], [9.62, 5.364, 24.523], [4.369, 5.032, 22.71], [7.986, 3.581, 18.739], [9.62, 7.804, 24.46], [4.233, 2.834, 20.334], [4.366, 2.505, 22.52], [2.618, 9.17, 22.995], [3.09, 0.254, 15.775], [1.562, 2.291, 15.183], [10.036, 0.849, 17.606], [8.014, 8.649, 18.526], [8.157, 2.487, 20.37], [9.621, 0.109, 24.521], [6.12, 5.357, 24.524], [9.459, 3.328, 14.786], [8.299, 7.864, 15.959], [6.296, 4.553, 18.774], [2.615, 0.107, 24.524], [6.211, 8.982, 20.812], [7.869, 5.036, 22.708], [0.872, 7.758, 22.507], [6.116, 2.55, 24.474], [9.618, 3.921, 23.004], [6.971, 6.169, 19.7], [2.132, 6.351, 20.419], [7.639, 0.771, 19.363], [5.298, 7.672, 15.94], [9.379, 0.032, 19.155], [9.42, 5.305, 17.13], [2.438, 2.039, 17.555], [2.388, 2.914, 12.785], [5.716, 4.138, 13.598], [5.256, 1.579, 15.554], [9.617, 3.885, 20.902], [1.307, 1.694, 11.283], [10.333, 7.501, 17.237], [6.51, 5.012, 16.78], [2.332, 3.826, 16.693], [1.176, 8.215, 12.904], [4.386, 4.835, 19.622], [2.469, 3.639, 20.888], [8.266, 4.335, 16.185], [3.687, 3.569, 15.317], [3.245, 6.177, 18.83], [4.868, 9.766, 17.837], [3.147, 8.48, 16.265], [9.162, 5.992, 10.331], [4.951, 5.478, 15.177], [8.052, 5.579, 14.698]]}, "structure_after_r2SCAN": {"cell_angstrom": [10.5, 10.5, 30.0], "elements": "O Si O O O Si Si Si Si O O Si O O Si O O Si O O O Si O O O O O Si Si Si O O O O O Si O Si O Si O O O Si Si O O O Si Si O O Si O Si O O O O O O Si O O Si O O O O O O Si Hf O O Hf O Hf O Hf O O Hf O Hf O O O O O Hf Hf Hf O O Hf O O O Hf O Hf O Hf O O O O Hf Hf Hf Hf O Hf O O O Hf O O O O O Hf O Hf O O O O Hf O O O O Hf O O O O O Hf O O O O Nb O O O O O O Gd Gd O Nb O O O Nb O Nb O Gd O Gd O", "tags": "000101101000011110101101111000110100010111000001100111101000011001010111222211211122221111112221221122221111221112222112212122111112211121222211111111111111111111111111", "positions_angstrom": [[9.705, 2.914, 5.55], [5.353, 4.503, 6.961], [2.316, 9.972, 6.075], [9.798, 1.048, 20.204], [0.91, 6.389, 7.891], [6.055, 4.554, 12.112], [4.865, 9.852, 11.949], [0.956, 6.766, 6.292], [1.242, 6.732, 13.77], [6.154, 0.969, 8.157], [7.594, 1.298, 5.988], [10.492, 2.656, 8.701], [0.578, 3.699, 7.605], [9.574, 8.549, 9.767], [8.534, 4.473, 10.192], [1.476, 7.507, 10.003], [1.161, 9.819, 10.837], [9.18, 1.547, 6.327], [5.323, 10.256, 10.429], [6.654, 5.392, 6.582], [9.938, 0.425, 14.601], [1.98, 9.299, 12.229], [1.204, 1.643, 9.079], [1.993, 0.181, 13.058], [10.32, 6.853, 14.654], [3.502, 8.954, 11.801], [7.109, 10.128, 15.813], [7.882, 5.614, 7.587], [3.874, 9.891, 6.612], [2.011, 6.292, 9.077], [7.617, 1.325, 13.786], [7.509, 4.171, 11.407], [5.508, 2.968, 6.444], [1.115, 4.582, 15.531], [10.183, 0.298, 5.977], [0.75, 9.684, 6.54], [4.953, 0.424, 5.909], [8.495, 7.361, 9.746], [9.308, 1.839, 7.926], [4.127, 3.858, 9.691], [8.177, 7.566, 13.146], [4.823, 4.248, 11.094], [0.666, 5.363, 5.468], [6.073, 1.426, 6.591], [3.725, 6.947, 6.774], [9.153, 5.271, 6.743], [5.13, 4.514, 8.582], [2.625, 4.775, 9.617], [6.868, 1.129, 15.254], [10.303, 4.247, 6.284], [4.221, 5.457, 6.317], [9.783, 3.412, 10.002], [0.64, 8.873, 9.581], [7.251, 7.76, 10.677], [9.216, 1.654, 13.87], [3.804, 10.355, 8.176], [10.152, 2.126, 12.585], [2.442, 7.147, 5.838], [4.506, 8.368, 6.537], [0.769, 9.697, 8.174], [0.193, 8.203, 6.075], [8.683, 6.841, 14.495], [5.962, 8.874, 12.616], [7.91, 7.113, 8.238], [4.909, 0.551, 9.126], [1.923, 7.179, 17.861], [7.689, 4.542, 8.808], [4.164, 2.155, 9.579], [3.37, 6.848, 8.37], [1.018, 5.374, 12.922], [6.01, 6.203, 12.422], [6.842, 7.586, 12.226], [0.828, 6.225, 23.869], [0.82, 2.223, 22.301], [0.828, 4.748, 22.485], [4.326, 0.971, 23.881], [10.104, 6.316, 19.619], [3.436, 1.54, 14.162], [2.578, 5.074, 24.301], [0.854, 7.842, 20.138], [4.44, 7.397, 18.807], [4.08, 0.675, 19.504], [6.075, 3.634, 22.775], [6.078, -0.178, 24.308], [0.824, 0.968, 23.881], [7.824, 10.001, 22.487], [3.601, 5.174, 16.952], [2.627, 8.85, 20.558], [1.578, 4.384, 18.323], [5.004, 2.646, 18.148], [0.836, 0.33, 15.981], [4.444, 9.192, 19.782], [7.826, 6.224, 23.872], [4.323, 7.472, 22.294], [0.826, 10.003, 22.48], [4.269, 1.006, 17.32], [2.575, 2.264, 24.256], [7.821, 2.224, 22.296], [7.571, 2.219, 16.212], [7.811, 7.514, 20.164], [6.078, 7.514, 24.249], [7.825, 0.972, 23.88], [4.327, 9.999, 22.492], [2.576, 3.632, 22.78], [0.235, 8.919, 18.577], [4.621, 0.672, 12.804], [2.636, 6.778, 14.607], [0.997, 8.89, 15.989], [6.076, 8.886, 22.777], [9.575, 8.888, 22.766], [6.656, 8.539, 16.757], [0.823, 3.6, 13.782], [9.489, 8.751, 20.678], [4.327, 6.219, 23.876], [2.57, 7.517, 24.246], [9.568, 2.268, 24.257], [7.822, 7.474, 22.286], [0.734, 4.555, 20.104], [6.161, 3.136, 20.563], [9.577, 5.079, 24.299], [4.325, 4.748, 22.486], [7.925, 3.368, 18.516], [9.576, 7.519, 24.236], [4.189, 2.608, 20.15], [4.323, 2.22, 22.296], [2.575, 8.885, 22.772], [3.056, 0.083, 15.716], [1.53, 2.135, 15.123], [10.02, 0.67, 17.419], [8.001, 8.463, 18.37], [8.093, 2.264, 20.155], [9.577, -0.176, 24.297], [6.076, 5.072, 24.3], [9.45, 3.104, 14.671], [8.251, 7.6, 15.861], [6.248, 4.342, 18.597], [2.571, -0.178, 24.3], [6.191, 8.73, 20.616], [7.826, 4.751, 22.484], [0.828, 7.473, 22.283], [6.073, 2.265, 24.25], [9.574, 3.636, 22.78], [6.953, 5.972, 19.452], [2.089, 6.109, 20.336], [7.532, 0.593, 19.144], [5.298, 7.481, 15.801], [9.302, -0.192, 18.95], [9.433, 5.037, 17.0], [2.415, 1.825, 17.497], [2.413, 2.809, 12.794], [5.768, 3.917, 13.534], [5.252, 1.304, 15.417], [9.57, 3.647, 20.685], [1.383, 1.602, 11.254], [10.27, 7.253, 17.119], [6.456, 4.815, 16.628], [2.296, 3.604, 16.604], [1.188, 8.059, 12.822], [4.386, 4.628, 19.52], [2.429, 3.392, 20.681], [8.223, 4.077, 16.076], [3.729, 3.323, 15.284], [3.23, 5.969, 18.75], [4.904, 9.574, 17.679], [3.136, 8.261, 16.216], [9.167, 5.981, 10.328], [4.903, 5.321, 15.022], [8.067, 5.346, 14.543]]}, "run_times": ["melt and quench of 2 cells with the learned potential PET-MAD, 64 runs (168 atoms): 2,176 to 6,065 s each on 4 vCPUs (AMD EPYC, Intel Xeon).", "r²SCAN relaxation in VASP, 128 runs (168 atoms): 936 to 8,833 s each on 16 vCPUs (AMD EPYC, Intel Xeon).", "HSE06 single point in VASP, 4 runs (168 atoms): 1,689 to 2,091 s each on 16 vCPUs (AMD EPYC)."]}